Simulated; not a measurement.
{"material": "amorphous Sr₀.₅Ta₀.₅O₁.₀₇N₀.₄₆ on 4H-SiC", "family": "amorphous insulators on GaN and silicon carbide", "design": {"channel": "4H-SiC", "host": "Ta", "guest": "Sr", "share": 0.5, "nitrogen": 0.3}, "what": "one periodic stack of amorphous Sr₀.₅Ta₀.₅O₁.₀₇N₀.₄₆ and 4H-SiC(0001), with two interfaces", "formula": "Sr19Ta19C120H24N21O47Si120", "method": "Quenched from the melt with the learned potential PET-MAD, and partly relaxed in r²SCAN with the channel's inner planes held. The barriers use this stack's line-up, HSE06 edges for the channel, and dielectric-dependent PBE0 edges for the vibrating glass. The channel is two mirrored halves, whose backs are capped with hydrogen and face each other across a gap.", "check_against_measurements": {"summary": "Barriers for holes were compared with 18 photoemission values from three groups, mostly of simple oxides on GaN. A change of insulator within one group's values was 0.63 eV off, against 1.03 eV for predicting no change, but among the metal oxides alone it was hardly better than predicting no change. Barriers for electrons failed the same check (1.6 eV off, no better than no change), and oxynitrides, the interface's own dipole and the other properties are unchecked.", "properties": {"barrier for holes": {"bar": "missed, with an error in a change of 0.63 eV, where 0.5 was allowed and predicting no change gives 1.03", "least_change_taken_as_resolved": "0.65 eV"}}, "failed": {"barrier for electrons": "an error in a change of 1.63 eV, against a bar of 0.50 and 1.60 for predicting no change"}}, "known_limit": "Against 12 measured cases on GaN and SiC, ten of this method's conduction edges were within about 0.8 eV, as often high as low. MgO's was about 3 eV too low, and that of an oxide of Al and Ti 1.5 eV too high. So a change in the barrier for electrons between insulators was no better than predicting none.", "caveats": ["By our own rule, a cell is partly crystallised if its cations' strongest Bragg peak is over half a perfect crystal's. Glassy ones have 0.15 to 0.4 of it, and some lie between.", "The hybrid's gaps of these glasses can miss those of real films by about 2 eV either way. Silica's is 9.9 eV against a measured 8.9 (Afanas'ev and Stesmans, 2000), and MgO's barriers on GaN are 2.3 eV for holes and 0.1 for electrons, against a measured 1.2 and 2.8 (Supardan and colleagues, 2019)."], "quench_ps": 13.8, "partly_crystallised": false, "strongest_bragg_peak_of_the_cations": 0.269, "barriers_ev": {"electrons": -0.476, "holes": 2.02}, "r2scan_gap_at_one_k_point_ev": 1.633, "largest_force_left_ev_angstrom": 0.143, "structure_from_learned_potential": {"lattice_angstrom": [[9.228, 5.328, 0.0], [-9.228, 5.328, 0.0], [0.0, 0.0, 47.011]], "sites_fractional": [["Si", 0.9973, 0.5019, 0.5838], ["Si", 0.1703, 0.8386, 0.585], ["Si", 0.0003, 0.0067, 0.5849], ["Si", 0.1595, 0.3337, 0.5798], ["Si", 0.3282, 0.6571, 0.5835], ["Si", 0.3342, 0.1854, 0.5823], ["Si", 0.5019, 0.5073, 0.5801], ["Si", 0.6632, 0.8394, 0.5866], ["Si", 0.4979, 0.0084, 0.5861], ["Si", 0.6659, 0.3403, 0.5834], ["Si", 0.8288, 0.6691, 0.583], ["Si", 0.8348, 0.171, 0.5837], ["C", 0.167, 0.6698, 0.5705], ["C", 0.3331, 0.01, 0.5713], ["C", 0.1618, 0.1683, 0.5684], ["C", 0.3304, 0.4974, 0.5678], ["C", 0.4951, 0.8355, 0.5721], ["C", 0.503, 0.3408, 0.568], ["C", 0.6672, 0.6764, 0.5694], ["C", 0.8316, 0.0021, 0.5711], ["C", 0.6667, 0.1705, 0.5711], ["C", 0.8323, 0.5046, 0.5694], ["C", 0.0005, 0.8375, 0.5718], ["C", 0.9957, 0.3359, 0.5686], ["Si", 0.1668, 0.6675, 0.5301], ["Si", 0.3334, 0.0015, 0.5304], ["Si", 0.1654, 0.1662, 0.5289], ["Si", 0.3328, 0.4996, 0.5285], ["Si", 0.4992, 0.834, 0.5308], ["Si", 0.5007, 0.3343, 0.5288], ["Si", 0.6672, 0.6692, 0.5295], ["Si", 0.8327, 0.9998, 0.5303], ["Si", 0.6666, 0.167, 0.5303], ["Si", 0.8331, 0.5007, 0.5296], ["Si", 0.0003, 0.8341, 0.5304], ["Si", 0.9986, 0.3335, 0.529], ["C", 0.1667, 0.5, 0.5161], ["C", 0.3333, 0.8333, 0.5161], ["C", 0.1667, 1.0, 0.5161], ["C", 0.3333, 0.3333, 0.5161], ["C", 0.5, 0.6667, 0.5161], ["C", 0.5, 0.1667, 0.5161], ["C", 0.6667, 0.5, 0.5161], ["C", 0.8333, 0.8333, 0.5161], ["C", 0.6667, 1.0, 0.5161], ["C", 0.8333, 0.3333, 0.5161], ["C", 0.0, 0.6667, 0.5161], ["C", 0.0, 0.1667, 0.5161], ["Si", 0.1667, 0.5, 0.4758], ["Si", 0.3333, 0.8333, 0.4758], ["Si", 0.1667, 1.0, 0.4758], ["Si", 0.3333, 0.3333, 0.4758], ["Si", 0.5, 0.6667, 0.4758], ["Si", 0.5, 0.1667, 0.4758], ["Si", 0.6667, 0.5, 0.4758], ["Si", 0.8333, 0.8333, 0.4758], ["Si", 0.6667, 1.0, 0.4758], ["Si", 0.8333, 0.3333, 0.4758], ["Si", 0.0, 0.6667, 0.4758], ["Si", 0.0, 0.1667, 0.4758], ["C", 0.1667, 0.6667, 0.4624], ["C", 0.3333, 0.0, 0.4624], ["C", 0.1667, 0.1667, 0.4624], ["C", 0.3333, 0.5, 0.4624], ["C", 0.5, 0.8333, 0.4624], ["C", 0.5, 0.3333, 0.4624], ["C", 0.6667, 0.6667, 0.4624], ["C", 0.8333, 0.0, 0.4624], ["C", 0.6667, 0.1667, 0.4624], ["C", 0.8333, 0.5, 0.4624], ["C", 0.0, 0.8333, 0.4624], ["C", 0.0, 0.3333, 0.4624], ["Si", 0.1667, 0.6667, 0.4222], ["Si", 0.3333, 0.0, 0.4222], ["Si", 0.1667, 0.1667, 0.4222], ["Si", 0.3333, 0.5, 0.4222], ["Si", 0.5, 0.8333, 0.4222], ["Si", 0.5, 0.3333, 0.4222], ["Si", 0.6667, 0.6667, 0.4222], ["Si", 0.8333, 0.0, 0.4222], ["Si", 0.6667, 0.1667, 0.4222], ["Si", 0.8333, 0.5, 0.4222], ["Si", 0.0, 0.8333, 0.4222], ["Si", 0.0, 0.3333, 0.4222], ["C", 1.0, 0.5, 0.409], ["C", 0.1667, 0.8333, 0.409], ["C", 0.0, 0.0, 0.409], ["C", 0.1667, 0.3333, 0.409], ["C", 0.3333, 0.6667, 0.409], ["C", 0.3333, 0.1667, 0.409], ["C", 0.5, 0.5, 0.409], ["C", 0.6667, 0.8333, 0.409], ["C", 0.5, 1.0, 0.409], ["C", 0.6667, 0.3333, 0.409], ["C", 0.8333, 0.6667, 0.409], ["C", 0.8333, 0.1667, 0.409], ["Si", 1.0, 0.5, 0.3687], ["Si", 0.1667, 0.8333, 0.3687], ["Si", 0.0, 0.0, 0.3687], ["Si", 0.1667, 0.3333, 0.3687], ["Si", 0.3333, 0.6667, 0.3687], ["Si", 0.3333, 0.1667, 0.3687], ["Si", 0.5, 0.5, 0.3687], ["Si", 0.6667, 0.8333, 0.3687], ["Si", 0.5, 1.0, 0.3687], ["Si", 0.6667, 0.3333, 0.3687], ["Si", 0.8333, 0.6667, 0.3687], ["Si", 0.8333, 0.1667, 0.3687], ["C", 0.1667, 0.6667, 0.3553], ["C", 0.3333, 0.0, 0.3553], ["C", 0.1667, 0.1667, 0.3553], ["C", 0.3333, 0.5, 0.3553], ["C", 0.5, 0.8333, 0.3553], ["C", 0.5, 0.3333, 0.3553], ["C", 0.6667, 0.6667, 0.3553], ["C", 0.8333, 0.0, 0.3553], ["C", 0.6667, 0.1667, 0.3553], ["C", 0.8333, 0.5, 0.3553], ["C", 0.0, 0.8333, 0.3553], ["C", 0.0, 0.3333, 0.3553], ["H", 0.1667, 0.6667, 0.3325], ["H", 0.3333, 0.0, 0.3325], ["H", 0.1667, 0.1667, 0.3325], ["H", 0.3333, 0.5, 0.3325], ["H", 0.5, 0.8333, 0.3325], ["H", 0.5, 0.3333, 0.3325], ["H", 0.6667, 0.6667, 0.3325], ["H", 0.8333, 0.0, 0.3325], ["H", 0.6667, 0.1667, 0.3325], ["H", 0.8333, 0.5, 0.3325], ["H", 0.0, 0.8333, 0.3325], ["H", 0.0, 0.3333, 0.3325], ["Si", 0.9978, 0.5016, 0.0007], ["Si", 0.1708, 0.8353, 0.9991], ["Si", 0.0049, 0.0021, 0.0024], ["Si", 0.1614, 0.3312, 0.9985], ["Si", 0.3357, 0.6692, 0.9998], ["Si", 0.3341, 0.1727, 0.9997], ["Si", 0.4976, 0.4991, 0.9967], ["Si", 0.667, 0.8361, 0.9995], ["Si", 0.5051, 0.004, 0.0017], ["Si", 0.6607, 0.3364, 0.9984], ["Si", 0.8335, 0.6646, 0.0002], ["Si", 0.8327, 0.1768, 0.0022], ["C", 0.1672, 0.6685, 0.0132], ["C", 0.3344, 0.0027, 0.0127], ["C", 0.1672, 0.1689, 0.0141], ["C", 0.3321, 0.4993, 0.0119], ["C", 0.5023, 0.8351, 0.0141], ["C", 0.499, 0.3372, 0.0133], ["C", 0.6663, 0.6675, 0.0118], ["C", 0.8353, 0.0055, 0.013], ["C", 0.6661, 0.173, 0.014], ["C", 0.8302, 0.4988, 0.0137], ["C", 0.0022, 0.8328, 0.0131], ["C", 0.0003, 0.3376, 0.0141], ["Si", 0.1669, 0.6672, 0.0534], ["Si", 0.3331, 0.0003, 0.0533], ["Si", 0.1673, 0.1677, 0.0538], ["Si", 0.3333, 0.4995, 0.0526], ["Si", 0.5004, 0.8331, 0.0538], ["Si", 0.4999, 0.3346, 0.0531], ["Si", 0.6657, 0.666, 0.0528], ["Si", 0.8334, 0.0009, 0.0536], ["Si", 0.6665, 0.1684, 0.0539], ["Si", 0.8321, 0.4993, 0.0535], ["Si", 0.0008, 0.8328, 0.0536], ["Si", 0.0005, 0.3344, 0.0539], ["C", 0.1667, 0.5, 0.0668], ["C", 0.3333, 0.8333, 0.0668], ["C", 0.1667, 1.0, 0.0668], ["C", 0.3333, 0.3333, 0.0668], ["C", 0.5, 0.6667, 0.0668], ["C", 0.5, 0.1667, 0.0668], ["C", 0.6667, 0.5, 0.0668], ["C", 0.8333, 0.8333, 0.0668], ["C", 0.6667, 1.0, 0.0668], ["C", 0.8333, 0.3333, 0.0668], ["C", 0.0, 0.6667, 0.0668], ["C", 0.0, 0.1667, 0.0668], ["Si", 0.1667, 0.5, 0.1071], ["Si", 0.3333, 0.8333, 0.1071], ["Si", 0.1667, 1.0, 0.1071], ["Si", 0.3333, 0.3333, 0.1071], ["Si", 0.5, 0.6667, 0.1071], ["Si", 0.5, 0.1667, 0.1071], ["Si", 0.6667, 0.5, 0.1071], ["Si", 0.8333, 0.8333, 0.1071], ["Si", 0.6667, 1.0, 0.1071], ["Si", 0.8333, 0.3333, 0.1071], ["Si", 0.0, 0.6667, 0.1071], ["Si", 0.0, 0.1667, 0.1071], ["C", 0.1667, 0.6667, 0.1205], ["C", 0.3333, 0.0, 0.1205], ["C", 0.1667, 0.1667, 0.1205], ["C", 0.3333, 0.5, 0.1205], ["C", 0.5, 0.8333, 0.1205], ["C", 0.5, 0.3333, 0.1205], ["C", 0.6667, 0.6667, 0.1205], ["C", 0.8333, 0.0, 0.1205], ["C", 0.6667, 0.1667, 0.1205], ["C", 0.8333, 0.5, 0.1205], ["C", 0.0, 0.8333, 0.1205], ["C", 0.0, 0.3333, 0.1205], ["Si", 0.1667, 0.6667, 0.1607], ["Si", 0.3333, 0.0, 0.1607], ["Si", 0.1667, 0.1667, 0.1607], ["Si", 0.3333, 0.5, 0.1607], ["Si", 0.5, 0.8333, 0.1607], ["Si", 0.5, 0.3333, 0.1607], ["Si", 0.6667, 0.6667, 0.1607], ["Si", 0.8333, 0.0, 0.1607], ["Si", 0.6667, 0.1667, 0.1607], ["Si", 0.8333, 0.5, 0.1607], ["Si", 0.0, 0.8333, 0.1607], ["Si", 0.0, 0.3333, 0.1607], ["C", 1.0, 0.5, 0.174], ["C", 0.1667, 0.8333, 0.174], ["C", 0.0, 0.0, 0.174], ["C", 0.1667, 0.3333, 0.174], ["C", 0.3333, 0.6667, 0.174], ["C", 0.3333, 0.1667, 0.174], ["C", 0.5, 0.5, 0.174], ["C", 0.6667, 0.8333, 0.174], ["C", 0.5, 1.0, 0.174], ["C", 0.6667, 0.3333, 0.174], ["C", 0.8333, 0.6667, 0.174], ["C", 0.8333, 0.1667, 0.174], ["Si", 1.0, 0.5, 0.2142], ["Si", 0.1667, 0.8333, 0.2142], ["Si", 0.0, 0.0, 0.2142], ["Si", 0.1667, 0.3333, 0.2142], ["Si", 0.3333, 0.6667, 0.2142], ["Si", 0.3333, 0.1667, 0.2142], ["Si", 0.5, 0.5, 0.2142], ["Si", 0.6667, 0.8333, 0.2142], ["Si", 0.5, 1.0, 0.2142], ["Si", 0.6667, 0.3333, 0.2142], ["Si", 0.8333, 0.6667, 0.2142], ["Si", 0.8333, 0.1667, 0.2142], ["C", 0.1667, 0.6667, 0.2277], ["C", 0.3333, 0.0, 0.2277], ["C", 0.1667, 0.1667, 0.2277], ["C", 0.3333, 0.5, 0.2277], ["C", 0.5, 0.8333, 0.2277], ["C", 0.5, 0.3333, 0.2277], ["C", 0.6667, 0.6667, 0.2277], ["C", 0.8333, 0.0, 0.2277], ["C", 0.6667, 0.1667, 0.2277], ["C", 0.8333, 0.5, 0.2277], ["C", 0.0, 0.8333, 0.2277], ["C", 0.0, 0.3333, 0.2277], ["H", 0.1667, 0.6667, 0.2504], ["H", 0.3333, 0.0, 0.2504], ["H", 0.1667, 0.1667, 0.2504], ["H", 0.3333, 0.5, 0.2504], ["H", 0.5, 0.8333, 0.2504], ["H", 0.5, 0.3333, 0.2504], ["H", 0.6667, 0.6667, 0.2504], ["H", 0.8333, 0.0, 0.2504], ["H", 0.6667, 0.1667, 0.2504], ["H", 0.8333, 0.5, 0.2504], ["H", 0.0, 0.8333, 0.2504], ["H", 0.0, 0.3333, 0.2504], ["O", 0.0024, 0.9993, 0.9669], ["O", 0.7219, 0.1635, 0.8791], ["Sr", 0.7917, 0.4438, 0.7885], ["O", 0.3026, 0.5348, 0.6697], ["N", 0.7186, 0.875, 0.7582], ["O", 0.3151, 0.3044, 0.9122], ["Ta", 0.0245, 0.2867, 0.8057], ["O", 0.7675, 0.7293, 0.8701], ["Ta", 0.4694, 0.3005, 0.9326], ["O", 0.5575, 0.8215, 0.6854], ["O", 0.4586, 0.1207, 0.6839], ["N", 0.8154, 0.2136, 0.8175], ["N", 0.2187, 0.3956, 0.7817], ["Ta", 0.643, 0.4977, 0.6407], ["O", 0.5133, 0.1512, 0.8372], ["O", 0.1802, 0.8422, 0.6201], ["O", 0.4962, 0.0223, 0.6208], ["Ta", 0.7136, 0.8467, 0.6613], ["N", 0.5414, 0.5403, 0.7694], ["O", 0.0267, 0.5609, 0.912], ["N", 0.3464, 0.6915, 0.9639], ["O", 0.9518, 0.0442, 0.8134], ["O", 0.8469, 0.6587, 0.9653], ["Ta", 0.8081, 0.4729, 0.7148], ["Sr", 0.1572, 0.0402, 0.924], ["N", 0.0009, 0.51, 0.7286], ["O", 0.3667, 0.0086, 0.7397], ["N", 0.4514, 0.1262, 0.921], ["O", 0.1412, 0.9023, 0.8161], ["N", 0.2867, 0.7099, 0.7637], ["Ta", 0.71, 0.2521, 0.8458], ["O", 0.3334, 0.2341, 0.6153], ["Ta", 0.658, 0.5266, 0.8657], ["Sr", 0.7737, 0.302, 0.9252], ["Ta", 0.4584, 0.1856, 0.7206], ["O", 0.6462, 0.3358, 0.9639], ["O", 0.3675, 0.7926, 0.9082], ["Ta", 0.0064, 0.9175, 0.7948], ["N", 0.8829, 0.0264, 0.6746], ["Sr", 0.4826, 0.5429, 0.7037], ["Ta", 0.1281, 0.4983, 0.6918], ["O", 0.3705, 0.2323, 0.7961], ["O", 0.9604, 0.778, 0.9165], ["O", 0.6395, 0.8936, 0.8196], ["Ta", 0.7311, 0.701, 0.7604], ["Ta", 0.1515, 0.5194, 0.7585], ["Ta", 0.3257, 0.4234, 0.638], ["Ta", 0.368, 0.855, 0.9449], ["O", 0.1479, 0.3304, 0.6154], ["Ta", 0.3651, 0.352, 0.7687], ["O", 0.1927, 0.9957, 0.8751], ["O", 0.9912, 0.4934, 0.6175], ["O", 0.0133, 0.0315, 0.62], ["Sr", 0.5108, 0.8863, 0.7329], ["O", 0.1359, 0.3145, 0.9649], ["N", 0.8091, 0.6418, 0.7288], ["N", 0.1787, 0.8318, 0.9603], ["N", 0.685, 0.8562, 0.963], ["Sr", 0.3816, 0.8017, 0.6478], ["N", 0.7731, 0.4573, 0.8452], ["O", 0.025, 0.4651, 0.7929], ["O", 0.1836, 0.2383, 0.6626], ["O", 0.3316, 0.1851, 0.9657], ["O", 0.8271, 0.1806, 0.9663], ["Sr", 0.694, 0.6814, 0.9292], ["O", 0.8705, 0.026, 0.9134], ["Sr", 0.4515, 0.6417, 0.8114], ["O", 0.853, 0.1749, 0.619], ["O", 0.0744, 0.9743, 0.7578], ["Sr", 0.4157, 0.9938, 0.8786], ["Sr", 0.2636, 0.0641, 0.6485], ["O", 0.1118, 0.3038, 0.8403], ["Ta", 0.9929, 0.1746, 0.6473], ["N", 0.6562, 0.3575, 0.6195], ["Sr", 0.238, 0.4829, 0.9292], ["Sr", 0.0204, 0.7546, 0.8671], ["Ta", 0.8503, 0.0253, 0.9518], ["Sr", 0.8194, 0.9949, 0.861], ["O", 0.2162, 0.4526, 0.7238], ["N", 0.851, 0.7197, 0.7926], ["N", 0.506, 0.52, 0.6167], ["Ta", 0.7408, 0.0182, 0.7879], ["O", 0.8084, 0.659, 0.618], ["O", 0.6043, 0.054, 0.7731], ["O", 0.7641, 0.4542, 0.6755], ["O", 0.3178, 0.6113, 0.6173], ["O", 0.4643, 0.4003, 0.6645], ["Sr", 0.1205, 0.7982, 0.7313], ["Sr", 0.3803, 0.0119, 0.7935], ["O", 0.4997, 0.4946, 0.9618], ["O", 0.7122, 0.6733, 0.67], ["Sr", 0.9894, 0.6554, 0.6468], ["O", 0.4882, 0.4887, 0.8463], ["N", 0.986, 0.3342, 0.6736], ["Ta", 0.008, 0.6699, 0.941], ["N", 0.6243, 0.4458, 0.903], ["N", 0.6536, 0.315, 0.7347], ["O", 0.5175, 0.0055, 0.9671], ["O", 0.9297, 0.1737, 0.7697], ["Sr", 0.6911, 0.2046, 0.6522], ["O", 0.9885, 0.5054, 0.9661], ["Sr", 0.0388, 0.1529, 0.7237], ["N", 0.3424, 0.2726, 0.7305], ["O", 0.1645, 0.6929, 0.684], ["N", 0.6626, 0.8489, 0.6236], ["Sr", 0.2915, 0.2316, 0.853]]}, "structure_after_r2scan": {"lattice_angstrom": [[9.228, 5.328, 0.0], [-9.228, 5.328, 0.0], [0.0, 0.0, 47.011]], "sites_fractional": [["Si", 0.998, 0.4997, 0.5839], ["Si", 0.1711, 0.8347, 0.585], ["Si", 0.0011, 0.001, 0.5832], ["Si", 0.1598, 0.3303, 0.5796], ["Si", 0.3291, 0.6535, 0.5835], ["Si", 0.3336, 0.1811, 0.581], ["Si", 0.5038, 0.5036, 0.5797], ["Si", 0.6653, 0.8355, 0.5864], ["Si", 0.4987, 0.004, 0.5858], ["Si", 0.6669, 0.3345, 0.5824], ["Si", 0.8303, 0.6642, 0.5824], ["Si", 0.8377, 0.1675, 0.5832], ["C", 0.1682, 0.6668, 0.5706], ["C", 0.3338, 0.0068, 0.5713], ["C", 0.1618, 0.1653, 0.5678], ["C", 0.3317, 0.4941, 0.5679], ["C", 0.4963, 0.8321, 0.5724], ["C", 0.5036, 0.337, 0.5676], ["C", 0.6687, 0.6731, 0.5694], ["C", 0.8326, 0.9986, 0.5707], ["C", 0.6681, 0.1658, 0.571], ["C", 0.8331, 0.5006, 0.5691], ["C", 0.0013, 0.8327, 0.5714], ["C", 0.9971, 0.3343, 0.5687], ["Si", 0.167, 0.6669, 0.5302], ["Si", 0.3335, 0.001, 0.5302], ["Si", 0.1653, 0.1659, 0.5285], ["Si", 0.3329, 0.4989, 0.5285], ["Si", 0.4993, 0.8332, 0.5308], ["Si", 0.5009, 0.3339, 0.5285], ["Si", 0.6673, 0.6686, 0.5294], ["Si", 0.8326, 0.9991, 0.53], ["Si", 0.667, 0.1661, 0.5301], ["Si", 0.8333, 0.5, 0.5294], ["Si", 0.0004, 0.833, 0.5301], ["Si", 0.9989, 0.3334, 0.529], ["C", 0.1667, 0.5, 0.5161], ["C", 0.3333, 0.8333, 0.5161], ["C", 0.1667, 1.0, 0.5161], ["C", 0.3333, 0.3333, 0.5161], ["C", 0.5, 0.6667, 0.5161], ["C", 0.5, 0.1667, 0.5161], ["C", 0.6667, 0.5, 0.5161], ["C", 0.8333, 0.8333, 0.5161], ["C", 0.6667, 1.0, 0.5161], ["C", 0.8333, 0.3333, 0.5161], ["C", 0.0, 0.6667, 0.5161], ["C", 0.0, 0.1667, 0.5161], ["Si", 0.1667, 0.5, 0.4758], ["Si", 0.3333, 0.8333, 0.4758], ["Si", 0.1667, 1.0, 0.4758], ["Si", 0.3333, 0.3333, 0.4758], ["Si", 0.5, 0.6667, 0.4758], ["Si", 0.5, 0.1667, 0.4758], ["Si", 0.6667, 0.5, 0.4758], ["Si", 0.8333, 0.8333, 0.4758], ["Si", 0.6667, 1.0, 0.4758], ["Si", 0.8333, 0.3333, 0.4758], ["Si", 0.0, 0.6667, 0.4758], ["Si", 0.0, 0.1667, 0.4758], ["C", 0.1667, 0.6667, 0.4624], ["C", 0.3333, 0.0, 0.4624], ["C", 0.1667, 0.1667, 0.4624], ["C", 0.3333, 0.5, 0.4624], ["C", 0.5, 0.8333, 0.4624], ["C", 0.5, 0.3333, 0.4624], ["C", 0.6667, 0.6667, 0.4624], ["C", 0.8333, 0.0, 0.4624], ["C", 0.6667, 0.1667, 0.4624], ["C", 0.8333, 0.5, 0.4624], ["C", 0.0, 0.8333, 0.4624], ["C", 0.0, 0.3333, 0.4624], ["Si", 0.1667, 0.6667, 0.4222], ["Si", 0.3333, 0.0, 0.4222], ["Si", 0.1667, 0.1667, 0.4222], ["Si", 0.3333, 0.5, 0.4222], ["Si", 0.5, 0.8333, 0.4222], ["Si", 0.5, 0.3333, 0.4222], ["Si", 0.6667, 0.6667, 0.4222], ["Si", 0.8333, 0.0, 0.4222], ["Si", 0.6667, 0.1667, 0.4222], ["Si", 0.8333, 0.5, 0.4222], ["Si", 0.0, 0.8333, 0.4222], ["Si", 0.0, 0.3333, 0.4222], ["C", 1.0, 0.5, 0.409], ["C", 0.1667, 0.8333, 0.409], ["C", 0.0, 0.0, 0.409], ["C", 0.1667, 0.3333, 0.409], ["C", 0.3333, 0.6667, 0.409], ["C", 0.3333, 0.1667, 0.409], ["C", 0.5, 0.5, 0.409], ["C", 0.6667, 0.8333, 0.409], ["C", 0.5, 1.0, 0.409], ["C", 0.6667, 0.3333, 0.409], ["C", 0.8333, 0.6667, 0.409], ["C", 0.8333, 0.1667, 0.409], ["Si", 1.0, 0.5, 0.3687], ["Si", 0.1667, 0.8333, 0.3687], ["Si", 0.0, 0.0, 0.3687], ["Si", 0.1667, 0.3333, 0.3687], ["Si", 0.3333, 0.6667, 0.3687], ["Si", 0.3333, 0.1667, 0.3687], ["Si", 0.5, 0.5, 0.3687], ["Si", 0.6667, 0.8333, 0.3687], ["Si", 0.5, 1.0, 0.3687], ["Si", 0.6667, 0.3333, 0.3687], ["Si", 0.8333, 0.6667, 0.3687], ["Si", 0.8333, 0.1667, 0.3687], ["C", 0.1667, 0.6667, 0.3553], ["C", 0.3333, 0.0, 0.3553], ["C", 0.1667, 0.1667, 0.3553], ["C", 0.3333, 0.5, 0.3553], ["C", 0.5, 0.8333, 0.3553], ["C", 0.5, 0.3333, 0.3553], ["C", 0.6667, 0.6667, 0.3553], ["C", 0.8333, 0.0, 0.3553], ["C", 0.6667, 0.1667, 0.3553], ["C", 0.8333, 0.5, 0.3553], ["C", 0.0, 0.8333, 0.3553], ["C", 0.0, 0.3333, 0.3553], ["H", 0.1667, 0.6667, 0.3325], ["H", 0.3333, 0.0, 0.3325], ["H", 0.1667, 0.1667, 0.3325], ["H", 0.3333, 0.5, 0.3325], ["H", 0.5, 0.8333, 0.3325], ["H", 0.5, 0.3333, 0.3325], ["H", 0.6667, 0.6667, 0.3325], ["H", 0.8333, 0.0, 0.3325], ["H", 0.6667, 0.1667, 0.3325], ["H", 0.8333, 0.5, 0.3325], ["H", 0.0, 0.8333, 0.3325], ["H", 0.0, 0.3333, 0.3325], ["Si", 0.9965, 0.4974, 0.001], ["Si", 0.1704, 0.8319, 0.9994], ["Si", 0.005, 0.9989, 0.0025], ["Si", 0.1606, 0.3277, 0.9987], ["Si", 0.3342, 0.6655, 0.0006], ["Si", 0.334, 0.1688, 0.9998], ["Si", 0.4969, 0.4965, 0.9968], ["Si", 0.6658, 0.8313, 0.9993], ["Si", 0.5041, 0.9996, 0.0018], ["Si", 0.661, 0.3324, 0.9985], ["Si", 0.8324, 0.6614, 0.0006], ["Si", 0.8321, 0.1727, 0.0016], ["C", 0.1657, 0.6649, 0.0134], ["C", 0.3344, 0.9999, 0.0127], ["C", 0.1677, 0.166, 0.0139], ["C", 0.3315, 0.4962, 0.012], ["C", 0.5021, 0.832, 0.0142], ["C", 0.499, 0.3343, 0.013], ["C", 0.6654, 0.664, 0.0119], ["C", 0.8349, 0.0021, 0.0128], ["C", 0.6659, 0.1692, 0.0137], ["C", 0.8293, 0.4956, 0.0137], ["C", 0.0014, 0.8297, 0.0131], ["C", 0.9992, 0.3337, 0.0139], ["Si", 0.1664, 0.6665, 0.0535], ["Si", 0.333, 0.9997, 0.0534], ["Si", 0.1675, 0.1673, 0.0537], ["Si", 0.3332, 0.4988, 0.0527], ["Si", 0.5006, 0.8326, 0.0538], ["Si", 0.5, 0.3341, 0.053], ["Si", 0.6655, 0.6654, 0.0529], ["Si", 0.8333, 0.0005, 0.0536], ["Si", 0.6666, 0.1679, 0.0538], ["Si", 0.8317, 0.4985, 0.0536], ["Si", 0.0008, 0.8323, 0.0537], ["Si", 0.0001, 0.3336, 0.0538], ["C", 0.1667, 0.5, 0.0668], ["C", 0.3333, 0.8333, 0.0668], ["C", 0.1667, 1.0, 0.0668], ["C", 0.3333, 0.3333, 0.0668], ["C", 0.5, 0.6667, 0.0668], ["C", 0.5, 0.1667, 0.0668], ["C", 0.6667, 0.5, 0.0668], ["C", 0.8333, 0.8333, 0.0668], ["C", 0.6667, 1.0, 0.0668], ["C", 0.8333, 0.3333, 0.0668], ["C", 0.0, 0.6667, 0.0668], ["C", 0.0, 0.1667, 0.0668], ["Si", 0.1667, 0.5, 0.1071], ["Si", 0.3333, 0.8333, 0.1071], ["Si", 0.1667, 1.0, 0.1071], ["Si", 0.3333, 0.3333, 0.1071], ["Si", 0.5, 0.6667, 0.1071], ["Si", 0.5, 0.1667, 0.1071], ["Si", 0.6667, 0.5, 0.1071], ["Si", 0.8333, 0.8333, 0.1071], ["Si", 0.6667, 1.0, 0.1071], ["Si", 0.8333, 0.3333, 0.1071], ["Si", 0.0, 0.6667, 0.1071], ["Si", 0.0, 0.1667, 0.1071], ["C", 0.1667, 0.6667, 0.1205], ["C", 0.3333, 0.0, 0.1205], ["C", 0.1667, 0.1667, 0.1205], ["C", 0.3333, 0.5, 0.1205], ["C", 0.5, 0.8333, 0.1205], ["C", 0.5, 0.3333, 0.1205], ["C", 0.6667, 0.6667, 0.1205], ["C", 0.8333, 0.0, 0.1205], ["C", 0.6667, 0.1667, 0.1205], ["C", 0.8333, 0.5, 0.1205], ["C", 0.0, 0.8333, 0.1205], ["C", 0.0, 0.3333, 0.1205], ["Si", 0.1667, 0.6667, 0.1607], ["Si", 0.3333, 0.0, 0.1607], ["Si", 0.1667, 0.1667, 0.1607], ["Si", 0.3333, 0.5, 0.1607], ["Si", 0.5, 0.8333, 0.1607], ["Si", 0.5, 0.3333, 0.1607], ["Si", 0.6667, 0.6667, 0.1607], ["Si", 0.8333, 0.0, 0.1607], ["Si", 0.6667, 0.1667, 0.1607], ["Si", 0.8333, 0.5, 0.1607], ["Si", 0.0, 0.8333, 0.1607], ["Si", 0.0, 0.3333, 0.1607], ["C", 1.0, 0.5, 0.174], ["C", 0.1667, 0.8333, 0.174], ["C", 0.0, 0.0, 0.174], ["C", 0.1667, 0.3333, 0.174], ["C", 0.3333, 0.6667, 0.174], ["C", 0.3333, 0.1667, 0.174], ["C", 0.5, 0.5, 0.174], ["C", 0.6667, 0.8333, 0.174], ["C", 0.5, 1.0, 0.174], ["C", 0.6667, 0.3333, 0.174], ["C", 0.8333, 0.6667, 0.174], ["C", 0.8333, 0.1667, 0.174], ["Si", 1.0, 0.5, 0.2142], ["Si", 0.1667, 0.8333, 0.2142], ["Si", 0.0, 0.0, 0.2142], ["Si", 0.1667, 0.3333, 0.2142], ["Si", 0.3333, 0.6667, 0.2142], ["Si", 0.3333, 0.1667, 0.2142], ["Si", 0.5, 0.5, 0.2142], ["Si", 0.6667, 0.8333, 0.2142], ["Si", 0.5, 1.0, 0.2142], ["Si", 0.6667, 0.3333, 0.2142], ["Si", 0.8333, 0.6667, 0.2142], ["Si", 0.8333, 0.1667, 0.2142], ["C", 0.1667, 0.6667, 0.2277], ["C", 0.3333, 0.0, 0.2277], ["C", 0.1667, 0.1667, 0.2277], ["C", 0.3333, 0.5, 0.2277], ["C", 0.5, 0.8333, 0.2277], ["C", 0.5, 0.3333, 0.2277], ["C", 0.6667, 0.6667, 0.2277], ["C", 0.8333, 0.0, 0.2277], ["C", 0.6667, 0.1667, 0.2277], ["C", 0.8333, 0.5, 0.2277], ["C", 0.0, 0.8333, 0.2277], ["C", 0.0, 0.3333, 0.2277], ["H", 0.1667, 0.6667, 0.2504], ["H", 0.3333, 0.0, 0.2504], ["H", 0.1667, 0.1667, 0.2504], ["H", 0.3333, 0.5, 0.2504], ["H", 0.5, 0.8333, 0.2504], ["H", 0.5, 0.3333, 0.2504], ["H", 0.6667, 0.6667, 0.2504], ["H", 0.8333, 0.0, 0.2504], ["H", 0.6667, 0.1667, 0.2504], ["H", 0.8333, 0.5, 0.2504], ["H", 0.0, 0.8333, 0.2504], ["H", 0.0, 0.3333, 0.2504], ["O", 0.0034, 0.9941, 0.9671], ["O", 0.7287, 0.1339, 0.8803], ["Sr", 0.7873, 0.3841, 0.7865], ["O", 0.3091, 0.5127, 0.6696], ["N", 0.7445, 0.845, 0.7584], ["O", 0.3234, 0.2912, 0.912], ["Ta", 0.0396, 0.2485, 0.8054], ["O", 0.7857, 0.7024, 0.8677], ["Ta", 0.478, 0.2839, 0.9331], ["O", 0.5633, 0.7992, 0.6854], ["O", 0.4778, 0.0941, 0.6833], ["N", 0.8303, 0.1734, 0.8181], ["N", 0.2319, 0.3513, 0.7815], ["Ta", 0.6479, 0.4849, 0.6397], ["O", 0.5272, 0.1089, 0.8354], ["O", 0.1826, 0.8387, 0.6201], ["O", 0.4965, 0.0149, 0.6207], ["Ta", 0.7179, 0.8286, 0.661], ["N", 0.5445, 0.5187, 0.7612], ["O", 0.0209, 0.5586, 0.9119], ["N", 0.3432, 0.6849, 0.9647], ["O", 0.9623, 0.9983, 0.8126], ["O", 0.8442, 0.6531, 0.9655], ["Ta", 0.8271, 0.4476, 0.7134], ["Sr", 0.1583, 0.0277, 0.9255], ["N", 0.0154, 0.4801, 0.7303], ["O", 0.3891, 0.9743, 0.7384], ["N", 0.4541, 0.1107, 0.9203], ["O", 0.1403, 0.8385, 0.8196], ["N", 0.2992, 0.6735, 0.7639], ["Ta", 0.7205, 0.213, 0.8458], ["O", 0.3306, 0.2304, 0.6141], ["Ta", 0.6726, 0.4997, 0.8652], ["Sr", 0.7911, 0.3042, 0.9244], ["Ta", 0.4758, 0.1528, 0.7202], ["O", 0.6471, 0.3282, 0.9635], ["O", 0.3736, 0.7781, 0.9086], ["Ta", 0.0093, 0.8587, 0.7978], ["N", 0.8902, 0.0046, 0.6743], ["Sr", 0.4893, 0.5128, 0.7025], ["Ta", 0.1365, 0.4739, 0.6919], ["O", 0.4421, 0.226, 0.7884], ["O", 0.9611, 0.773, 0.9173], ["O", 0.6569, 0.8565, 0.8198], ["Ta", 0.7464, 0.6665, 0.7576], ["Ta", 0.1641, 0.4824, 0.7588], ["Ta", 0.3283, 0.406, 0.6364], ["Ta", 0.3683, 0.8453, 0.945], ["O", 0.148, 0.3229, 0.6154], ["Ta", 0.3844, 0.3227, 0.7648], ["O", 0.1968, 0.9759, 0.8765], ["O", 0.991, 0.4936, 0.6177], ["O", 0.014, 0.0199, 0.6184], ["Sr", 0.5244, 0.8455, 0.7342], ["O", 0.1365, 0.3089, 0.9649], ["N", 0.8365, 0.6222, 0.726], ["N", 0.1799, 0.8273, 0.9603], ["N", 0.6847, 0.8462, 0.9625], ["Sr", 0.39, 0.7912, 0.6484], ["N", 0.7777, 0.416, 0.846], ["O", 0.0375, 0.4254, 0.7932], ["O", 0.1856, 0.2172, 0.6615], ["O", 0.335, 0.1774, 0.9654], ["O", 0.826, 0.1724, 0.9656], ["Sr", 0.6975, 0.6732, 0.9281], ["O", 0.8737, 0.0056, 0.9136], ["Sr", 0.4757, 0.6091, 0.809], ["O", 0.8598, 0.1672, 0.6185], ["O", 0.1075, 0.9289, 0.7642], ["Sr", 0.42, 0.973, 0.8784], ["Sr", 0.3029, 0.0679, 0.6467], ["O", 0.115, 0.2566, 0.8411], ["Ta", 0.996, 0.15, 0.6458], ["N", 0.657, 0.3437, 0.6186], ["Sr", 0.2741, 0.4783, 0.932], ["Sr", 0.0329, 0.726, 0.8707], ["Ta", 0.8498, 0.0157, 0.9518], ["Sr", 0.8437, 0.9721, 0.8609], ["O", 0.224, 0.4162, 0.7233], ["N", 0.8493, 0.6635, 0.7908], ["N", 0.511, 0.5112, 0.6166], ["Ta", 0.7564, 0.982, 0.7885], ["O", 0.811, 0.6489, 0.6176], ["O", 0.6155, 0.0134, 0.7741], ["O", 0.7742, 0.4379, 0.6748], ["O", 0.3219, 0.6049, 0.6171], ["O", 0.4684, 0.3759, 0.6627], ["Sr", 0.1356, 0.7626, 0.7321], ["Sr", 0.3808, 0.9752, 0.7923], ["O", 0.4964, 0.4918, 0.9616], ["O", 0.7195, 0.6564, 0.6696], ["Sr", 0.996, 0.6567, 0.648], ["O", 0.5036, 0.4617, 0.8457], ["N", 0.9896, 0.3122, 0.6745], ["Ta", 0.0058, 0.664, 0.9424], ["N", 0.6335, 0.4297, 0.9035], ["N", 0.6711, 0.2914, 0.7333], ["O", 0.5152, 0.9962, 0.967], ["O", 0.9429, 0.138, 0.7696], ["Sr", 0.7056, 0.1979, 0.6511], ["O", 0.9852, 0.4984, 0.9662], ["Sr", 0.0479, 0.1353, 0.7201], ["N", 0.3505, 0.2326, 0.7272], ["O", 0.1655, 0.6666, 0.6845], ["N", 0.6667, 0.8406, 0.6238], ["Sr", 0.3026, 0.2215, 0.861]]}, "definitions": "The barrier for holes is the channel's valence edge less the insulator's, and that for electrons is the insulator's conduction edge less the channel's. By our own rule, the glass's valence edge passes over one filled level for every 20 anions, which in oxides usually puts it 0.2 to 0.7 eV under the highest, and with nitrogen can put it further. Its conduction edge passes over up to as many empty levels that are spread over fewer than ten atoms.", "run_times": ["r²SCAN and HSE06 on the channel's crystal (8 atoms): 8 s on 16 vCPUs (Intel Xeon).", "melt, quench and vibrations of the glass with PET-MAD, 6 runs (101 atoms): 1,736 to 1,939 s each on 4 vCPUs (AMD EPYC).", "r²SCAN relaxation of the glass in the DFT code, 6 runs (101 atoms): 140 to 644 s each on 16 vCPUs (AMD EPYC, Intel Xeon).", "levels of the glass in the DFT code, once with HSE06 and twice with dielectric-dependent PBE0, 6 runs (101 atoms): 223 to 635 s each on 16 vCPUs (AMD EPYC, Intel Xeon).", "melt and quench of the insulator on the channel with PET-MAD, 10 runs (274 atoms): 1,279 to 1,775 s each on 16 vCPUs (AMD EPYC).", "r²SCAN relaxation of the stack in the DFT code, 10 runs (370 atoms): 214 to 928 s each on 16 vCPUs (AMD EPYC, Intel Xeon)."]}